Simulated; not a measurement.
{"formula": "C10H9F2N3O", "space_group": "P-1", "property": "spin–orbit splittings at the band edges", "method": {"name": "r²SCAN with spin–orbit coupling", "program": "dft", "known_error": "In our tests on 11 semiconductors with no atom heavier than tellurium, r²SCAN's split-off energies were typically 5% under the measured ones (in Carrier and Wei, arXiv:cond-mat/0403409), while its gaps are usually too narrow, and its spin splittings have had only one test against measurement (Sakano et al., arXiv:1205.3005)."}, "notes": ["The bands, and so the gap, were made self-consistent with spin–orbit coupling, with no atom moved.", "The crystal has an inversion, which with time reversal keeps every level twofold, so no band's spins are split.", "Coordinates of k are in the reciprocal axes of the conventional cell.", "The remaining notes are on the crystal's structure and ground state.", "In a crystal of molecules, the gap in r²SCAN+rVV10 was typically 35 to 45% narrower than by G₀W₀ in our tests."], "values": {"r²SCAN_gap_without_the_coupling_eV": 3.81, "r²SCAN_gap_with_the_coupling_eV": 3.81, "valence_top_at": "zone-boundary point k = (0, 0.5, 0.5)", "conduction_bottom_at": "zone-boundary point k = (0, 0.5, 0)", "valence_spin_splitting_meV": 0, "valence_spin_splitting_coefficient_α_eV_Å": 0, "conduction_spin_splitting_meV": 0, "conduction_spin_splitting_coefficient_α_eV_Å": 0}, "structure": {"cell": {"a": 7.029, "b": 7.838, "c": 8.67, "alpha": 87.42, "beta": 81.78, "gamma": 85.42}, "sites": [["C", "2i", 0.1471, 0.0083, 0.2656], ["C", "2i", 0.1807, 0.515, 0.682], ["C", "2i", 0.1849, 0.3996, 0.8078], ["C", "2i", 0.1998, 0.8252, 0.2953], ["C", "2i", 0.2555, 0.4611, 0.5326], ["C", "2i", 0.2607, 0.2314, 0.7871], ["C", "2i", 0.2981, 0.5483, 0.2498], ["C", "2i", 0.2978, 0.7379, 0.0163], ["C", "2i", 0.334, 0.2932, 0.5102], ["C", "2i", 0.3345, 0.1794, 0.6379], ["H", "2i", 0.0384, 0.0232, 0.187], ["H", "2i", 0.0886, 0.0674, 0.3753], ["H", "2i", 0.1206, 0.6453, 0.6978], ["H", "2i", 0.1273, 0.4403, 0.924], ["H", "2i", 0.2715, 0.075, 0.2111], ["H", "2i", 0.2625, 0.1428, 0.8864], ["H", "2i", 0.3668, 0.6233, 0.9597], ["H", "2i", 0.3938, 0.2537, 0.3945], ["H", "2i", 0.3933, 0.0484, 0.6197], ["O", "2i", 0.3501, 0.4152, 0.1828], ["N", "2i", 0.1893, 0.7491, 0.4317], ["N", "2i", 0.2514, 0.5794, 0.4059], ["N", "2i", 0.2674, 0.7105, 0.18], ["F", "2i", 0.1262, 0.7832, 0.9625], ["F", "2i", 0.4075, 0.8716, 0.977]], "relaxed_in": "r²SCAN+rVV10", "starting_structure": "a measured one from the Crystallography Open Database"}, "ground_state": {"method": "r²SCAN+rVV10", "program": "dft", "energy_above_hull_meV_per_atom": 288, "magnetic_order": "none"}, "notes_on_the_results": {"notes": ["Without the coupling, neither edge is a threefold level that lies clear of the other bands, so no split-off energy is given.", "The remaining notes are on the crystal's structure and ground state.", "Its volume ends 9% smaller than in the measured structure from which it began. The calculation leaves out thermal and zero-point expansion."]}, "run_times": {"this_property": ["r²SCAN single point, 2 runs (50 atoms): 7 s (24 k-points) and 28 s (96 k-points) on 16 vCPUs (Intel Xeon).", "r²SCAN single point with band energies, 2 runs (50 atoms, 24 k-points): 25 s (bands at 106 k-points) and 29 s (bands at 59 k-points) on 16 vCPUs (Intel Xeon).", "r²SCAN+SOC single point with band energies (50 atoms, 24 k-points, with a search for the band edges over many further k-points): 44 s on 16 vCPUs (Intel Xeon).", "Together these used 35 vCPU-minutes."]}}